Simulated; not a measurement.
{"formula": "Bi2CuPtO6", "space_group": "P2_1/c", "property": "altermagnetism and spin splitting", "method": {"name": "r²SCAN+U (U = 3 eV on Cu)", "program": "dft", "known_error": "Its classing of a given order agreed with a second analysis for all 137 antiferromagnets in our tests, so it is as sure as the calculated order and structure."}, "notes": ["The values leave out spin–orbit coupling.", "The remaining notes are on the crystal's structure and ground state.", "In our tests on ten oxides and oxychlorides of divalent Cu, the gap in r²SCAN with a U missed measured ones by 0.4 eV on average, and was from 1.0 too narrow to 0.4 too wide.", "r²SCAN+U can choose the wrong magnetic order, or give one to a crystal that really has none.", "Where Cu is beyond divalent, the gap and the moments can be false: r²SCAN with a U gave both to LaCuO₃, whose films are paramagnetic metals (Wang et al., arXiv:2504.07369, 2025)."], "caution": "The crystal's structure or ground state is in some doubt; see the notes after the results.", "structure": {"cell": {"a": 5.449, "b": 5.436, "c": 10.265, "beta": 121.08}, "sites": [["Bi", "4e", 0.2185, 0.0544, 0.7146], ["Cu", "2a", 0, 0, 0], ["Pt", "2d", 0.5, 0, 0.5], ["O", "4e", 0.1846, 0.6889, 0.004], ["O", "4e", 0.1931, 0.0558, 0.281], ["O", "4e", 0.3475, 0.219, 0.0705]], "relaxed_in": "r²SCAN+U (U = 3 eV on Cu)", "starting_structure": "a calculated one from the Alexandria database"}, "values": {"is_altermagnet": false, "largest_spin_moment_within_a_sphere_μB": 0.64, "best_other_order_less_best_altermagnet_meV_per_magnetic_atom": -4.7}, "ground_state": {"method": "r²SCAN+U", "program": "dft", "energy_above_hull_meV_per_atom": 71, "magnetic_order": "antiferromagnetic"}, "notes_on_the_results": {"notes": ["In the calculated order, spins are opposed in all of the Cu–Cu pairs at 5.44 Å and in half at 5.81 Å. The real crystal's pattern can be another.", "It isn't an altermagnet, since a translation takes one spin's atoms to the other's, which makes the two spins' bands the same at every k-point. Of the orders that were searched, the best altermagnet lies 4.7 meV per Cu higher. That compares the best order of each sort on the structure and k-points of the search's rougher runs, and so leaves out what each gains by relaxing.", "The remaining notes are on the crystal's structure and ground state.", "The ground state's band edges weren't searched for again with spin–orbit coupling, so its gap with that may be too wide."]}}